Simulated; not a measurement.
{"title": "Infrared bands before and after a step. Later ligand exchange, on amorphous SiO₂ with 4.1 OH per nm²: first HfBr₄ binds at O–H and loses Br as HBr; and in this step the grafted group loses Br as HBr to another O–H", "sort": "later ligand exchange", "process": "Steps of this sort occur in a precursor's half-cycle of atomic layer deposition. These molecules and this surface are one of many combinations that were calculated for comparison, and need not be a working process.", "equation": "O–H* + O–HfBr₃* → (O)₂HfBr₂* + HBr", "notation": "A star marks what is bound to the surface. The atoms before a grafted atom count the surface's hydrogens that its ligands have taken, and it may be bonded to more.", "surface": "amorphous SiO₂ with 4.1 OH per nm², carrying the product of O–H* + HfBr₄ → O–HfBr₃* + HBr. Its Hf atom is bonded to one O and one OH of the face's own", "molecules": ["HfBr₄, hafnium tetrabromide", "HBr, hydrogen bromide"], "series": [{"series": "on several surfaces: first HfBr₄ binds at X–H and loses Br as HBr; and in this step the grafted group loses Br as HBr to another X–H", "what_changes": "the surface", "here": "amorphous SiO₂ with 4.1 OH per nm²"}, {"series": "on amorphous SiO₂ with 4.1 OH per nm²: first MBr₄ binds at O–H and loses Br as HBr; and in this step the grafted group loses Br as HBr to another O–H", "what_changes": "the central atom M", "here": "Hf"}, {"series": "on amorphous SiO₂ with 4.1 OH per nm²: first HfL₄ binds at O–H and loses L as HL; and in this step the grafted group loses L as HL to another O–H", "what_changes": "the ligand L", "here": "Br"}], "method": {"structures": "The slab was cut from a glass that the learned potential PET-MAD-S 1.6 quenched from the melt, and that r²SCAN+rVV10 relaxed to zero stress. Its lower part is held, and the cut bonds there are capped with H or OH. That potential chose which silanols to condense, and annealed the top, and r²SCAN+rVV10 then chose among several forms. This is one patch of 1.5 nm² of one glass, whose sites differ from each other and from other patches'. It has strained small rings, and hollows about 5 Å deep. The first exchange was kept to silanols with another Si's within 3.2 Å, so that a second is in reach. A learned potential (or in a few steps a rule) proposed the step's product, and r²SCAN+rVV10 in our DFT code relaxed it and the surface before the step. Lower forms may exist. The periodic cell is 12.05 by 12.04 Å at 91°, with about 10 Å of vacuum along z. For this record each method relaxed all but the 34 held atoms again, in that same cell, by our quasi-Newton optimiser on VASP's forces, to 0.015 eV/Å unless a doubt says otherwise.", "dft": "Plane-wave PAW DFT in VASP 6.6.1, with a cutoff of 520 eV, the Γ point alone, Gaussian smearing of 0.01 eV, a dipole correction, and no spin unless a note says so. A value is r²SCAN+rVV10's unless it names another method.", "vibrations": "Each method's force constants are from central differences of its forces, at ±0.03 Å, or ±0.015 Å for an H on C, N, O, F or another H. Only the atoms whose positions are listed move: the added and the reacting groups, some other groups whose bond to H the step stretches, shortens or turns, and some of the atoms that hold them. The others are held in place, and atoms that a translation of the slab relates share their constants.", "bands": "A band gathers nearby modes with one assignment, and gives their summed intensity and their mean wavenumber, weighted by the intensities of r²SCAN+rVV10's modes. Another method's modes, and those with every moving H replaced by D, are matched by overlap, and left out where that is poor. Modes under 300 cm⁻¹ aren't given, nor the slab's own, nor most that are dark because like groups move out of phase. A band's coupling is the kinetic energy that the held neighbours would have as free masses, as a share of its own. It's stated from 4%, where the band is less sure, and the band is left out from 8%, or from 30% for a ligand's own motion. Some that are given still lie among the slab's own phonons, and would mix with them.", "assignments": "Our code makes the assignments, by each bond's share of the potential energy and the bends' kinetic energies. Shares are rough for bends, and for bonds in a ring or a bridge, so a name with a share under half is unsure too. “On” lists a group's bonded neighbours, and a dash says nothing of a bond's order. Symmetric and antisymmetric compare a bridge's bonds to like atoms, and otherwise the like bonds of the atom that is named first. A skeletal bend changes the directions of the named atom's bonds to heavy atoms. Its share is scaled down above 1100 cm⁻¹, where such motion is mostly recoil. A group is called hydrogen-bonded if its H points towards a C, N, O or F within 2.2 Å, and weakly so within 2.6 Å. Those limits are 2.3 and 2.9 Å for a heavier chalcogen or halogen, and 1.8 and 2.05 Å for a hydride. A force constant is the Cartesian one between the bond's two atoms, along the bond, and not a valence one.", "intensities": "An intensity is the usual double-harmonic one, per mole of cells, for only the named directions of the field. The normal one is from the slope of the whole cell's dipole, so it includes the slab's screening, and is that for a field in the vacuum. That slope is found from the forces in fields of ±0.1 V/Å in PBEsol, and otherwise from the displacements. The in-plane one sums both directions, from PBEsol's Born charges by perturbation theory, with no dipole correction. These are rough on so few k-points, and what their sum misses zero by is taken off the slab's own heavy atoms. ", "anharmonicity": "“With anharmonicity” is an estimate for stretches of H, which takes each bond as a Morse oscillator whose exponent is from DFT's forces at ±0.06 Å, with one exponent for all of a carbon's H. It's rough for hydrogen-bonded groups."}, "known_errors": ["Against 27 measured bands of groups on oxides and nitrides, mostly as powders or films, r²SCAN+rVV10's wavenumbers (with anharmonicity for stretches of H, and otherwise harmonic) are a median 1.5% off, or 27 cm⁻¹, with 11 too high. 25 are within 6%, and the worst is 9% off. Of 24 differences of 20 cm⁻¹ or more between like bands, 19 have the right sign, and their median error is 60%. 2 more measured bands couldn't be matched with a calculated one. 1 hadn't finished, and couldn't turn the verdict. That missed our marks, which were a median of 2.5%, nine in ten within 6%, four signs in five, and differences to 50%.", "Intensities weren't checked on surfaces. In 21 measured bands of 8 small gases, r²SCAN+rVV10's are a median 18% off, and lie between 0.7 and 1.6 times the measured ones, which are themselves unsure by 10 to 20%.", "On 10 structures, letting one more shell of atoms move moved the bands above 1200 cm⁻¹ by a median of under 0.1% (at most 0.9%), and moved or split the lower ones by a median 0.7% (at most 7.4%). The former's intensities of over 10 km/mol changed by a median of under 1% (at most 87%).", "On 10 structures, a cutoff of 800 eV with finer grids (or on a metal a finer k-mesh and semicore shells) moved the bands above 1200 cm⁻¹ by a median 0.4% (at most 0.9%), and moved or split the lower ones by a median 0.2% (at most 2.1%). The former's intensities of over 10 km/mol changed by a median 3% (at most 25%).", "Wavenumbers are unscaled, and are for this one structure at rest, with its periodic images moving in phase. Overtones, Fermi resonances, line widths, temperature, other conformers and sites, and coupling to groups that are held are all left out."], "before_the_step": {"moving_atoms": "HfSi₄H₄O₅Br₃", "modes_given": "13 of 51", "bands": [{"assignment": "O–H stretch of weakly hydrogen-bonded OH on Si", "at": "O92 O99", "modes": 2, "harmonic_per_cm": {"r²SCAN+rVV10": 3708, "rev-vdW-DF2": 3566, "PBEsol": 3507}, "range_per_cm": [3699, 3732], "by_field_per_cm": {"normal": 3713, "in_plane": 3706}, "with_anharmonicity_per_cm": 3504, "harmonic_with_D_per_cm": 2701, "bond_Å": {"r²SCAN+rVV10": 0.966, "rev-vdW-DF2": 0.978, "PBEsol": 0.982}, "force_constant_eV_per_Å2": 47.3, "hydrogen_bond": "2.61 Å from H to Br"}, {"assignment": "O–H stretch of hydrogen-bonded OH on Si", "at": "O94", "modes": 1, "harmonic_per_cm": {"r²SCAN+rVV10": 3518, "rev-vdW-DF2": 3363, "PBEsol": 3305}, "with_anharmonicity_per_cm": 3281, "harmonic_with_D_per_cm": 2567, "bond_Å": {"r²SCAN+rVV10": 0.975, "rev-vdW-DF2": 0.988, "PBEsol": 0.993}, "force_constant_eV_per_Å2": 43.3, "hydrogen_bond": "1.83 Å from H to O"}, {"assignment": "O–H stretch of hydrogen-bonded OH on Hf and Si", "at": "O96", "modes": 1, "harmonic_per_cm": {"r²SCAN+rVV10": 3463, "rev-vdW-DF2": 3310, "PBEsol": 3283}, "with_anharmonicity_per_cm": 3239, "harmonic_with_D_per_cm": 2521, "bond_Å": {"r²SCAN+rVV10": 0.98, "rev-vdW-DF2": 0.993, "PBEsol": 0.996}, "force_constant_eV_per_Å2": 40.9, "hydrogen_bond": "2.01 Å from H to O"}, {"assignment": "bend of OH on Hf and Si", "at": "O96", "modes": 1, "harmonic_per_cm": {"r²SCAN+rVV10": 1205, "rev-vdW-DF2": 1182, "PBEsol": 1153}, "harmonic_with_D_per_cm": 926}, {"assignment": "Si–O stretch of O on Hf and Si", "at": "O97", "share_percent": 60, "mixed_with": "Hf–O stretch of O on Hf and Si (16%); motion of the slab's own bonds (15%)", "modes": 1, "harmonic_per_cm": {"r²SCAN+rVV10": 1076, "rev-vdW-DF2": 1044, "PBEsol": 1052}, "harmonic_with_D_per_cm": 1077, "bond_Å": {"r²SCAN+rVV10": 1.59, "rev-vdW-DF2": 1.601, "PBEsol": 1.6}, "force_constant_eV_per_Å2": 28.8}, {"assignment": "Si–O stretch of OH on Si", "at": "O94", "share_percent": 69, "modes": 1, "harmonic_per_cm": {"r²SCAN+rVV10": 1053, "rev-vdW-DF2": 1031, "PBEsol": 1040}, "harmonic_with_D_per_cm": 1020, "bond_Å": {"r²SCAN+rVV10": 1.589, "rev-vdW-DF2": 1.602, "PBEsol": 1.598}, "force_constant_eV_per_Å2": 33.0}, {"assignment": "Si–O stretch of OH on Si", "at": "O92 O99", "mixed_with": "motion of the slab's own bonds (15%)", "modes": 2, "harmonic_per_cm": {"r²SCAN+rVV10": 974, "rev-vdW-DF2": 945, "PBEsol": 959}, "range_per_cm": [971, 1002], "by_field_per_cm": {"normal": 984, "in_plane": 971}, "harmonic_with_D_per_cm": 956, "bond_Å": {"r²SCAN+rVV10": 1.61, "rev-vdW-DF2": 1.623, "PBEsol": 1.617}, "force_constant_eV_per_Å2": 29.6}, {"assignment": "bend of OH on Si", "at": "O94", "share_percent": 63, "mixed_with": "Si–O stretch of OH on Si (21%)", "modes": 1, "harmonic_per_cm": {"r²SCAN+rVV10": 933, "rev-vdW-DF2": 927, "PBEsol": 930}}, {"assignment": "bend of OH on Si", "at": "O92 O99", "share_percent": 66, "modes": 2, "harmonic_per_cm": {"r²SCAN+rVV10": 869, "rev-vdW-DF2": 853, "PBEsol": 862}, "range_per_cm": [868, 874]}, {"assignment": "Si–O stretch of OH on Hf and Si", "at": "O96", "share_percent": 75, "modes": 1, "harmonic_per_cm": {"r²SCAN+rVV10": 844, "rev-vdW-DF2": 818, "PBEsol": 817}, "bond_Å": {"r²SCAN+rVV10": 1.676, "rev-vdW-DF2": 1.688, "PBEsol": 1.688}, "force_constant_eV_per_Å2": 18.5}], "strongest_left_out_for_their_coupling": ["torsion of OH on Si", "skeletal bend at Si on four O", "Hf–O stretch of OH on Hf and Si", "skeletal bend at Hf on three Br and two O"], "agreement": "rev-vdW-DF2's wavenumbers lie a mean 2.8% below r²SCAN+rVV10's, and it agrees on the order of 16 of 16 pairs of bands 20 to 200 cm⁻¹ apart. PBEsol's wavenumbers lie a mean 3.0% below r²SCAN+rVV10's, and it agrees on the order of 16 of 16 pairs of bands 20 to 200 cm⁻¹ apart.", "positions_Å": "Si71 10.36 0.60 13.23; Si72 8.18 6.51 13.44; Si74 7.47 1.75 13.63; Si79 11.23 6.51 13.61; O92 11.28 0.69 14.54; H93 11.09 1.35 15.21; O94 7.12 7.50 14.08; H95 7.12 8.46 13.95; O96 7.96 5.02 14.19; O97 7.52 2.66 14.94; H98 7.65 4.36 13.54; O99 11.41 5.18 14.50; H100 11.23 5.26 15.45; Hf101 8.12 4.06 16.17; Br102 9.13 6.32 16.79; Br103 10.05 2.74 17.04; Br104 6.23 4.02 17.72"}, "after_the_step": {"moving_atoms": "HfSi₄H₃O₅Br₂", "modes_given": "11 of 45", "bands": [{"assignment": "O–H stretch of OH on Si", "at": "O92 O99", "modes": 2, "harmonic_per_cm": {"r²SCAN+rVV10": 3826, "rev-vdW-DF2": 3688, "PBEsol": 3722}, "range_per_cm": [3822, 3835], "with_anharmonicity_per_cm": 3639, "harmonic_with_D_per_cm": 2786, "bond_Å": {"r²SCAN+rVV10": 0.961, "rev-vdW-DF2": 0.972, "PBEsol": 0.971}, "force_constant_eV_per_Å2": 50.3}, {"assignment": "O–H stretch of hydrogen-bonded OH on Si", "at": "O94", "modes": 1, "harmonic_per_cm": {"r²SCAN+rVV10": 3569, "rev-vdW-DF2": 3406, "PBEsol": 3345}, "with_anharmonicity_per_cm": 3342, "harmonic_with_D_per_cm": 2603, "normal_intensity_km_per_mol": {"r²SCAN+rVV10": 1.0, "rev-vdW-DF2": 1.1, "PBEsol": 1.9}, "bond_Å": {"r²SCAN+rVV10": 0.972, "rev-vdW-DF2": 0.985, "PBEsol": 0.989}, "force_constant_eV_per_Å2": 44.1, "hydrogen_bond": "1.80 Å from H to O"}, {"assignment": "Si–O stretch of O on Hf and Si", "at": "O96 O97", "share_percent": 54, "mixed_with": "symmetric Hf–O stretch of O on Hf and Si (24%)", "modes": 1, "harmonic_per_cm": {"r²SCAN+rVV10": 1073, "rev-vdW-DF2": 1039, "PBEsol": 1057}, "harmonic_with_D_per_cm": 1071, "bond_Å": {"r²SCAN+rVV10": 1.618, "rev-vdW-DF2": 1.63, "PBEsol": 1.628}, "force_constant_eV_per_Å2": 24.2}, {"assignment": "Si–O stretch of OH on Si", "at": "O94", "share_percent": 44, "mixed_with": "Si–O stretch of O on Hf and Si (19%)", "modes": 1, "harmonic_per_cm": {"r²SCAN+rVV10": 1024, "rev-vdW-DF2": 1005, "PBEsol": 1013}, "bond_Å": {"r²SCAN+rVV10": 1.606, "rev-vdW-DF2": 1.617, "PBEsol": 1.607}, "force_constant_eV_per_Å2": 29.5}, {"assignment": "Si–O stretch of O on Hf and Si", "at": "O96 O97", "share_percent": 44, "mixed_with": "Si–O stretch of OH on Si (25%); antisymmetric Hf–O stretch of O on Hf and Si (18%)", "modes": 1, "harmonic_per_cm": {"r²SCAN+rVV10": 987, "rev-vdW-DF2": 955, "PBEsol": 965}, "bond_Å": {"r²SCAN+rVV10": 1.616, "rev-vdW-DF2": 1.628, "PBEsol": 1.625}, "force_constant_eV_per_Å2": 24.7}, {"assignment": "Si–O stretch of OH on Si", "at": "O92 O99", "share_percent": 69, "mixed_with": "motion of the slab's own bonds (16%)", "modes": 2, "harmonic_per_cm": {"r²SCAN+rVV10": 962, "rev-vdW-DF2": 933, "PBEsol": 941}, "range_per_cm": [951, 977], "by_field_per_cm": {"normal": 977, "in_plane": 961}, "harmonic_with_D_per_cm": 940, "bond_Å": {"r²SCAN+rVV10": 1.618, "rev-vdW-DF2": 1.631, "PBEsol": 1.627}, "force_constant_eV_per_Å2": 28.6}, {"assignment": "bend of OH on Si", "at": "O92 O94 O99", "share_percent": 63, "mixed_with": "Si–O stretch of OH on Si (21%)", "coupling_percent": 6, "modes": 3, "harmonic_per_cm": {"r²SCAN+rVV10": 883, "rev-vdW-DF2": 869, "PBEsol": 852}, "range_per_cm": [857, 899], "by_field_per_cm": {"normal": 867, "in_plane": 884}}], "strongest_left_out_for_their_coupling": ["torsion of OH on Si", "Hf–O stretch of O on Hf and Si", "skeletal bend at Hf on two Br and two O"], "agreement": "rev-vdW-DF2's wavenumbers lie a mean 3.0% below r²SCAN+rVV10's, and it agrees on the order of 10 of 10 pairs of bands 20 to 200 cm⁻¹ apart. PBEsol's wavenumbers lie a mean 2.8% below r²SCAN+rVV10's, and it agrees on the order of 10 of 10 pairs of bands 20 to 200 cm⁻¹ apart.", "positions_Å": "Si71 10.30 0.79 13.25; Si72 8.44 6.59 13.43; Si74 7.36 1.94 13.57; Si79 11.46 6.19 13.66; O92 11.26 0.89 14.54; H93 11.38 1.75 14.95; O94 8.54 8.19 13.49; H95 7.77 8.79 13.51; O96 7.32 5.98 14.43; O97 7.22 2.95 14.82; O99 12.15 4.97 14.48; H100 13.07 5.07 14.75; Hf101 6.31 4.59 15.26; Br102 6.27 4.91 17.70; Br104 4.04 4.57 14.25"}, "difference_spectrum": {"about": "r²SCAN+rVV10's harmonic spectrum of the moving groups alone, after the step less before, for a field along the normal, with Gaussian lines 20 cm⁻¹ wide at half height. These are its largest peaks above 1140 cm⁻¹ that come from the bands given, each as the km/mol of one line of the same height. A band that only shifts makes a loss beside a gain, though one of the two can be too low or too weak to be listed. Gases aren't included. Nor are any groups that were held, whose intensities can change by as much or more, as an adsorbate screens or turns them.", "peaks": [{"per_cm": 3830, "mostly": "O–H stretch of OH on Si"}, {"per_cm": 3732, "mostly": "O–H stretch of weakly hydrogen-bonded OH on Si"}, {"per_cm": 3699, "mostly": "O–H stretch of weakly hydrogen-bonded OH on Si"}, {"per_cm": 3518, "mostly": "O–H stretch of hydrogen-bonded OH on Si"}, {"per_cm": 3463, "mostly": "O–H stretch of hydrogen-bonded OH on Hf and Si"}, {"per_cm": 1205, "mostly": "bend of OH on Hf and Si"}], "held_groups": "By PBEsol's forces in fields of ±0.1 V/Å, and with each bond as a local mode, the held bonds' stretches' summed normal intensity goes from 0 to 1 km/mol for 1 O–H."}, "run_times": ["r²SCAN+rVV10 relaxation in VASP, after a rough warm-up in PBEsol, 2 runs (102 to 104 atoms): 824 to 1,635 s each on 32 vCPUs (AMD EPYC).", "r²SCAN+rVV10 force constants and dipole derivatives by finite differences in VASP, after a rough warm-up in PBEsol, 14 runs (102 to 104 atoms): 1,231 to 5,345 s each on 32 vCPUs (AMD EPYC, Intel Xeon).", "rev-vdW-DF2 relaxation in VASP, after a rough warm-up in PBEsol, 2 runs (102 to 104 atoms): 1,267 to 1,468 s each on 16 vCPUs (AMD EPYC).", "rev-vdW-DF2 force constants and dipole derivatives by finite differences in VASP, after a rough warm-up in PBEsol, 12 runs (102 to 104 atoms): 975 to 7,553 s each on 16 vCPUs (AMD EPYC, Intel Xeon).", "PBEsol relaxation in VASP, after a rough warm-up in PBEsol, 2 runs (102 to 104 atoms): 764 to 1,103 s each on 16 vCPUs (AMD EPYC).", "PBEsol force constants and dipole derivatives by finite differences in VASP, after a rough warm-up in PBEsol, 12 runs (102 to 104 atoms): 513 to 3,095 s each on 16 vCPUs (AMD EPYC, Intel Xeon).", "PBEsol Born charges by perturbation theory in VASP, after a rough warm-up in PBEsol, 2 runs (102 to 104 atoms): 2,360 to 2,413 s each on 16 vCPUs (AMD EPYC).", "PBEsol forces in two fields along the normal in VASP, after a rough warm-up in PBEsol, 2 runs (102 to 104 atoms): 278 to 360 s each on 16 vCPUs (AMD EPYC)."]}